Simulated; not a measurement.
{"fragment": "CH2C(C)NCHC", "formula": "C5H3N", "face": "Ni(111)", "about": "Part of a network of reactions for the thermal atomic layer deposition of Ni on itself. The slab was cut from the crystal at rev-vdW-DF2's lattice (a = 3.497 Å), and is 6.1 Å thick, with its lowest 50% of atoms held. It's a magnet in rev-vdW-DF2, with up to 0.7 μB on an atom, and the learned potentials that proposed its structures take no spin. In rev-vdW-DF2's tests of this slab with Cl, CO and an adatom, a finer k-mesh than the energies' moved an energy of adsorption by up to 0.01 eV (0.8%), a wider cell (where the site was the same) by 0.007 eV (0.4%), and more held layers by 0.01 eV (0.6%), where the percentages are of those energies' mean size. r²SCAN+rVV10 makes the clean slab a stronger magnet than rev-vdW-DF2 does (0.81 μB an atom against 0.65), and can stand apart on it: counted from CH₄ and H₂, it puts a C atom 0.48 eV higher, against at most 0.13 on the pure metals without spin.", "method": "Plane-wave PAW DFT. rev-vdW-DF2 made the structures and vibrations, from starts that learned potentials proposed, and r²SCAN+rVV10, optB88-vdW and RPBE are single points on those structures. optB88-vdW is close kin to rev-vdW-DF2, so their agreement shows little, and RPBE has no dispersion, so it binds large fragments too weakly. A star marks what is adsorbed. Each fragment is alone in its cell on a clean face, where a film that grows is crowded and rough. Energies are electronic, with no zero-point energy unless they say so. The slab is Ni64, with its lowest 32 atoms held, in a cell of 0.85 nm² by 22.5 Å, with a dipole correction. Its k-mesh is 2×2 shifted for structures and 3×3 shifted for energies, which are extrapolated from a Gaussian smearing of 0.2 eV. Each energy had a search for lower electronic states. rev-vdW-DF2's also tested for a magnet, and the other methods have spin only where it found one. Free molecules and solids were relaxed in rev-vdW-DF2 too, in cells and meshes of their own, and each method has one cutoff for them and the slab. Atoms count as bonded within 1.22 times the sum of their covalent radii plus 0.1 Å, and hollows of different stacking aren't told apart. Wavenumbers are with the slab held still, so by the reduced mass the stretch of a bond to one of its atoms is too low, by up to about half where that atom is much the lighter.", "search": "The learned potential PET-MAD relaxed 112 starts, which were made by docking it at random sites. It then tried 96 changes to the lowest. Another learned potential relaxed 144 more starts. DFT relaxed 5 of the proposed structures.", "known_errors": ["Against 9 binding energies of H, O and small molecules on Ru, Rh and Ir, derived from measurements, the mean absolute error was 0.33 eV (29% of the mean size) in rev-vdW-DF2, 0.49 (43%) in r²SCAN+rVV10, 0.33 (29%) in optB88-vdW and 0.29 (25%) in RPBE. In rev-vdW-DF2, all of them were too strong. RPBE's error is mostly that of NH₃ and two alkanes, which it binds too weakly or not at all. In rev-vdW-DF2, 7 differences between them of over 0.2 eV (0.61 on average) were 25% off, and 100% had the right sign. So rev-vdW-DF2 missed our pass mark (0.2 eV and 25%, with differences under 50% off and 85% right in sign). Trends between faces are barely tested. No measured case had a halogen, a precursor or a large ligand, or was on Mo or a compound.", "A random 75 early fragments were searched again, about three times as hard and from another seed. In rev-vdW-DF2 that found a state over 0.1 eV lower (3% of a mean formation energy) in 6 of them, by at most 0.8 eV. The larger ones among them had had about 50 to 65 starts on PET-MAD, where later ones have 112."], "first_starts_that_became_something_else_on_PET-MAD": {"cyclo[C(CH2)CCCHN]*": 4, "CH2CCNCHC*": 3, "CCH2CNCHC*": 2, "CH2C(C)CCHN*": 1, "others": 2}, "formation_energy_eV": {"reaction": "5 CH4(g) + NH3(g) → CH2C(C)NCHC* + 10 H2(g)", "rev-vdW-DF2": 6.89, "r²SCAN+rVV10": 7.88, "optB88-vdW": 6.97, "RPBE": 9.06, "range": "2.17 eV, 28% of their mean size (0.99 eV without RPBE)", "signs": "agree"}, "in_rev-vdW-DF2": {"bonded": "C to 3 Ni (×3); C to 1 Ni", "bonds_to_the_slab_Å": {"C1–Ni(s)": [1.83, 1.83, 1.88], "C5–Ni(s)": [2.03], "C6–Ni(s)": [1.83, 1.85, 1.93], "C7–Ni(s)": [2.15, 2.29, 2.32]}, "own_bonds_Å": {"C1–C2": 1.46, "C2–H3": 1.1, "C2–N4": 1.29, "N4–C5": 1.38, "C5–C6": 1.44, "C5–C7": 1.47, "C7–H8": 1.12, "C7–H9": 1.1}, "bader_charge_e": -1.01, "bader_charges_e": {"C1": -0.46, "C2": 0.66, "H3": 0.08, "N4": -1.1, "C5": 0.36, "C6": -0.42, "C7": -0.24, "H8": 0.05, "H9": 0.06}, "work_function_eV": {"clean": 5.33, "with_it": 4.98}, "d_band_centre_of_the_bonded_atoms_when_clean_eV": -1.46, "moment_of_the_cell_μB": {"clean": 41.45, "with_it": 37.83}, "largest_move_of_a_slab_atom_Å": 0.18, "wavenumbers_cm-1": "130 172 234 247 306 351 444 458 499 529 558 592 603 706 843 889 947 996 1071 1161 1217 1306 1325 1500 2687 2967 3004", "poses_and_their_eV_above_it_on_the_structures_mesh": [["C to 3 Ni (×3); C to 1 Ni", 0.0], ["C to 3 Ni (×2); C to 1 Ni (×2)", 0.01], ["C to 3 Ni (×2); C to 1 Ni (×2)", 0.03], ["C to 3 Ni (×2); C to 1 Ni (×2)", 0.11]], "structure_Å": "C1 0.00 0.00 1.18; C2 0.52 0.13 2.54; H3 -0.08 -0.32 3.35; N4 1.61 0.73 2.88; C5 2.49 1.32 1.99; C6 3.49 0.62 1.22; C7 2.43 2.77 1.78; H8 3.41 3.29 1.97; H9 1.62 3.28 2.32; Ni(s) -1.38 -0.78 0.17; Ni(s) 1.08 -0.86 -0.02; Ni(s) -0.23 1.39 0.01; Ni(s) 2.22 1.37 -0.02; Ni(s) 3.55 -0.84 0.12; Ni(s) 4.78 1.31 0.09; Ni(s) 1.04 3.52 0.07; Ni(s) 3.51 3.51 0.07"}, "run_times": ["a search for a fragment's poses with the learned potential PET-MAD (73 atoms): 608 s on 16 vCPUs (Intel Xeon).", "relaxations with a learned potential, and not DFT (73 atoms): 20 s on one shared H100.", "rev-vdW-DF2 relaxation of a slab, 6 runs (64 to 73 atoms): 78 to 515 s each on 16 vCPUs (AMD EPYC, Intel Xeon).", "rev-vdW-DF2 single point on a slab, with a search for lower electronic states, 4 runs (64 to 73 atoms): 145 to 412 s each on 16 vCPUs (AMD EPYC, Intel Xeon).", "r²SCAN+rVV10 single point on a slab, with a search for lower electronic states, 2 runs (64 to 73 atoms): 550 to 581 s each on 16 vCPUs (Intel Xeon).", "optB88-vdW single point on a slab, with a search for lower electronic states, 2 runs (64 to 73 atoms): 158 to 180 s each on 16 vCPUs (AMD EPYC, Intel Xeon).", "RPBE single point on a slab, with a search for lower electronic states, 2 runs (64 to 73 atoms): 239 to 316 s each on 16 vCPUs (AMD EPYC, Intel Xeon).", "rev-vdW-DF2 force constants of an adsorbate by finite differences in the DFT code, 2 runs (73 atoms): 782 to 915 s each on 16 vCPUs (AMD EPYC)."]}